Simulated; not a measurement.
{"material": "amorphous Sn₇₇Ge₂₃ oxide", "nominal_atomic_percent": {"Ge": 7.67, "O": 66.67, "Sn": 25.67}, "how_its_cells_were_made": "The learned potential PET-MAD-S 1.6 cooled 6 melts of about 102 atoms (starting temperature 3400 to 3600 K) at 74 to 80 K/ps, with its pressure corrected to DFT's, to 45% of their starting temperature, and then to 300 K in a few ps. VASP, in r²SCAN+rVV10 without spin, then relaxed each glass's atoms and volume at 0 K. Springs kept the hot anions from pairing. So fast a quench leaves more disorder than a real glass has, and the composition may really crystallise or unmix.", "cell": "Number 3 of 6. One cell's values scatter about the glass's.", "atoms_in_the_cell": {"Ge": 7, "O": 66, "Sn": 26}, "structure": {"method": "A learned potential's quench, last relaxed in r²SCAN+rVV10 by our DFT code.", "cubic_cell_side_angstrom": 10.926, "positions_angstrom": {"Ge": [[8.05, 2.94, 5.37], [4.89, 10.81, 6.37], [6.24, 8.29, 5.32], [2.99, 2.58, 9.63], [4.2, 1.23, 3.75], [6.79, 9.32, 2.49], [10.24, 10.48, 9.98]], "O": [[7.34, 2.71, 3.72], [0.57, 5.38, 7.78], [3.05, 9.04, 0.77], [0.04, 10.63, 8.33], [10.71, 4.67, 1.61], [1.67, 9.12, 6.64], [3.52, 0.25, 7.39], [6.15, 5.14, 4.59], [2.59, 6.6, 1.1], [0.23, 6.96, 5.54], [6.0, 0.91, 7.44], [8.31, 10.34, 7.54], [8.62, 9.9, 10.06], [9.03, 4.28, 4.95], [9.72, 9.25, 5.72], [0.64, 0.53, 5.67], [1.78, 2.62, 8.35], [6.05, 9.78, 9.99], [7.4, 7.2, 6.07], [5.2, 1.33, 5.23], [5.77, 9.3, 6.69], [5.62, 7.12, 10.6], [4.26, 0.24, 2.35], [2.99, 5.58, 4.07], [7.8, 8.31, 1.49], [4.76, 7.54, 4.77], [0.8, 3.76, 5.17], [2.39, 0.46, 9.85], [9.65, 4.02, 9.85], [3.75, 3.66, 5.85], [1.29, 0.8, 1.78], [4.54, 2.72, 8.84], [2.24, 3.68, 2.1], [5.18, 5.27, 7.29], [10.46, 1.97, 3.26], [1.46, 9.17, 3.85], [9.98, 10.32, 3.25], [3.98, 10.18, 4.89], [4.93, 5.39, 1.92], [5.2, 8.61, 2.4], [7.02, 3.41, 6.71], [7.52, 7.48, 8.57], [9.13, 6.93, 3.62], [4.51, 2.96, 3.22], [9.78, 2.19, 7.37], [1.98, 8.33, 9.12], [10.3, 7.78, 8.27], [8.56, 1.21, 5.19], [2.97, 6.95, 6.43], [8.99, 5.51, 7.41], [6.16, 3.17, 1.15], [0.69, 6.27, 10.31], [7.64, 1.94, 9.57], [7.08, 4.84, 9.58], [2.49, 1.61, 4.14], [7.94, 4.99, 1.58], [7.16, 9.25, 4.22], [3.22, 4.3, 10.5], [8.98, 6.86, 10.72], [0.11, 7.6, 1.91], [10.34, 1.25, 10.4], [3.71, 1.9, 0.27], [1.03, 3.08, 10.76], [7.12, 0.09, 2.2], [0.37, 9.71, 0.14], [8.82, 2.3, 1.31]], "Sn": [[7.28, 8.19, 10.45], [9.42, 6.34, 1.74], [4.38, 5.62, 5.47], [10.53, 5.08, 5.93], [8.58, 1.1, 3.04], [5.12, 2.78, 7.0], [10.83, 2.46, 1.35], [7.74, 3.46, 10.82], [4.46, 7.27, 1.19], [2.94, 0.1, 0.84], [7.07, 0.2, 9.03], [2.45, 3.69, 4.17], [10.45, 8.36, 3.95], [6.52, 4.38, 2.85], [10.82, 2.6, 8.97], [4.19, 3.58, 1.26], [2.08, 10.22, 8.28], [1.54, 4.93, 0.62], [9.86, 0.33, 6.54], [1.25, 7.29, 7.45], [9.91, 5.93, 9.2], [7.03, 5.56, 7.77], [1.34, 8.03, 0.26], [2.91, 8.54, 5.12], [0.83, 0.39, 3.74], [8.69, 8.36, 7.18]]}}, "density": {"method": "The volume that VASP's r²SCAN+rVV10 gave after the learned potential's quench.", "known_error": "It was 4% from the measured density (root mean square) in 45 oxide glasses and dense films.", "g_per_cm3": 5.92}, "thermal_conductivity": {"method": "Calculated by the harmonic theory of Allen and Feldman, in r²SCAN+rVV10 without spin, by our plane-wave PAW DFT code. That relaxed the cell's atoms again at its volume, to 0.003 eV/Å, and found its force constants by perturbation theory, at 500 eV and Γ. They were interpolated to 4×4×4 wavevectors, with the long-ranged forces of the Born charges. A mode's diffusivity sums its couplings to the others by the heat flux, and we gave that sum's delta function a Gaussian's standard deviation of 1.1 meV, which is four spacings of the lower half of the modes. The modes have Bose–Einstein statistics, and the structure is frozen at every temperature. Anharmonicity, the long free paths of sound waves, any electrons' heat and a film's interfaces are left out.", "known_error": "It usually reads low, and it failed its check on films. For about 55 bulk oxide glasses at room temperature, it gave a median 0.8 of the measured value, and 0.65 to 1.1 for eight in ten. About a quarter of those were measured as diffusivities, which we multiplied by our own heat capacities. For 19 oxide and nitride films the median was 0.8 too, but that range was 0.5 to 1.6, and it predicted the changes between one laboratory's films no better than assuming none. In–Zn and In–Ga–Zn oxides read 0.45 to 0.75, and no oxide of Hf or Zr could be checked. Other temperatures are nearly unchecked, and the cold values can be much lower still, as Si₃N₄'s was at 100 K.", "at_300_k_w_per_m_k": 0.666, "along_x_y_and_z_at_300_k_w_per_m_k": [0.636, 0.69, 0.672], "by_temperature_w_per_m_k": {"100 K": 0.376, "150 K": 0.491, "200 K": 0.57, "250 K": 0.626, "300 K": 0.666, "400 K": 0.716, "500 K": 0.744, "600 K": 0.76}}, "dielectric_response": {"method": "Perturbation theory in r²SCAN+rVV10 by our DFT code, on a shifted 2×2×2 mesh, with the ions' part from the harmonic modes at Γ. One soft mode can dominate that part in a cell.", "known_error": "These weren't themselves checked against measurements. In 356 oxide cells both constants were a median 2% above those of a method in VASP, whose static constant erred by about 25% against measured oxides. That one was 1.6 to 1.8 times too high for five of nine films with much La or Zr, and only 0.4 to 0.6 of the four highest measured constants, those of Nb₂O₅, SrTa₂O₆, LaLuO₃ and a bismuth borate.", "electronic_dielectric_constant": 3.97, "static_dielectric_constant": 13.8, "mean_born_charges_e": {"Ge": 3.58, "O": -1.98, "Sn": 4.05}}, "run_times": ["r²SCAN+rVV10 relaxation, perturbation theory with a field and Allen–Feldman sums in our DFT code (99 atoms): 687 s on 16 vCPUs (AMD EPYC)."]}